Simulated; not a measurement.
{"formula": "Cs5Nb2S4Br9", "space_group": "Immm", "property": "phonon spectrum", "method": {"name": "harmonic phonons by finite displacements in r²SCAN+rVV10", "program": "The DFT code for the forces and phonopy 4.13 for the interpolation, with our own scripts for the force constants and sums", "known_error": "In our tests of r²SCAN on insulators without moments, the highest optical frequency at Γ, without any longitudinal shift, was typically 1.3% from the measured one (91 crystals) and the entropy at 298 K 1.2% (62), with nine in ten within about 6 and 4%, but one soft polar mode was 30% too low."}, "notes": ["The force constants are from frozen waves at 5 distinct wavevectors, on a superlattice that is at least 14 Å across.", "The LO–TO splitting is from Born charges and ε∞ found by perturbation theory with r²SCAN.", "The sums over the modes are given whether or not the crystal survives to each temperature, and leave out anharmonicity and thermal expansion.", "An instability between the calculated wavevectors could be missed, as could a weak one to a uniform strain.", "The Debye temperature is that of a Debye spectrum with the same mean frequency, and can lie far from the usual one, which rests on the sound waves.", "The dispersion's lines are in the reciprocal axes of the conventional cell, and run from Γ up to the wave that doubles the primitive cell. A point with * is interpolated, which is least sure for the lowest branches, and can make a real mode imaginary. At ζ = 0 the longitudinal modes have their shift for that direction.", "Wavevectors q are in the reciprocal axes of the conventional cell.", "The remaining notes are on the crystal's structure and ground state.", "The gap in r²SCAN+rVV10 is typically 20 to 30% too narrow, by our tests."], "values": {"has_imaginary_modes": false, "highest_frequency_cm-1": 589, "optical_frequencies_at_gamma_cm-1": [22, 29, 39, 41, 43, 45, 48, 51, 52, 54, 56, 56, 57, 60, 65, 67, 68, 68, 71, 72, 72, 80, 84, 86, 92, 97, 99, 104, 105, 108, 111, 113, 124, 124, 127, 128, 129, 132, 133, 143, 144, 150, 153, 165, 168, 187, 228, 251, 290, 302, 303, 309, 322, 338, 347, 580, 589], "frequencies_at_zone_boundary_cm-1": {"q = (0, 1/2, 1/2)": [18, 19, 19, 22, 28, 39, 41, 42, 46, 47, 49, 53, 54, 55, 56, 60, 60, 65, 65, 68, 69, 69, 72, 74, 83, 85, 86, 89, 98, 99, 105, 107, 109, 111, 114, 120, 126, 126, 128, 130, 132, 136, 144, 148, 150, 153, 165, 169, 191, 228, 251, 290, 302, 303, 309, 322, 339, 346, 580, 589], "q = (0, 0, 1)": [19, 21, 27, 27, 30, 37, 38, 46, 47, 48, 49, 50, 52, 57, 58, 58, 62, 62, 63, 65, 67, 69, 70, 77, 82, 84, 87, 88, 98, 102, 104, 106, 111, 112, 115, 119, 128, 129, 130, 131, 131, 132, 142, 144, 149, 152, 166, 168, 194, 228, 251, 290, 302, 304, 310, 323, 338, 346, 580, 589], "q = (1/2, 0, 1/2)": [24, 27, 34, 42, 42, 43, 44, 46, 47, 49, 51, 53, 54, 54, 56, 56, 61, 63, 67, 68, 69, 72, 78, 82, 83, 83, 88, 88, 92, 96, 104, 106, 110, 114, 114, 120, 124, 126, 127, 128, 132, 135, 140, 144, 148, 162, 166, 170, 185, 228, 246, 293, 301, 301, 311, 318, 335, 349, 584, 586], "q = (1/2, 1/2, 0)": [26, 29, 32, 37, 41, 44, 45, 46, 48, 51, 52, 52, 54, 55, 60, 61, 63, 63, 64, 66, 73, 74, 74, 75, 79, 85, 87, 87, 91, 95, 104, 107, 111, 114, 115, 119, 123, 124, 126, 129, 130, 136, 143, 146, 148, 161, 168, 170, 185, 228, 246, 293, 301, 301, 311, 318, 335, 349, 584, 586]}, "dispersion_cm-1": {"(ζ, 0, 0)": {"ζ = 0": [0, 0, 0, 23, 29, 39, 41, 43, 45, 48, 51, 52, 54, 56, 57, 60, 61, 67, 68, 68, 68, 72, 72, 79, 80, 84, 86, 92, 97, 99, 104, 105, 108, 112, 113, 124, 124, 127, 128, 129, 132, 133, 143, 144, 150, 158, 165, 168, 187, 228, 251, 290, 301, 303, 309, 322, 338, 349, 582, 589], "ζ = 1/2*": [20, 27, 33, 43, 43, 44, 44, 45, 45, 49, 52, 53, 54, 55, 56, 60, 64, 65, 65, 67, 68, 68, 76, 83, 83, 83, 88, 89, 91, 96, 104, 106, 109, 114, 114, 120, 124, 126, 127, 128, 132, 135, 140, 145, 148, 162, 166, 170, 185, 228, 246, 293, 301, 301, 311, 318, 335, 349, 584, 586], "ζ = 1": [19, 21, 27, 27, 30, 37, 38, 46, 47, 48, 49, 50, 52, 57, 58, 58, 62, 62, 63, 65, 67, 69, 70, 77, 82, 84, 87, 88, 98, 102, 104, 106, 111, 112, 115, 119, 128, 129, 130, 131, 131, 132, 142, 144, 149, 152, 166, 168, 194, 228, 251, 290, 302, 304, 310, 323, 338, 346, 580, 589]}, "(0, ζ, 0)": {"ζ = 0": [0, 0, 0, 22, 29, 39, 41, 43, 45, 48, 51, 54, 54, 56, 56, 57, 60, 65, 67, 68, 68, 71, 72, 76, 80, 84, 86, 97, 99, 100, 104, 105, 108, 111, 113, 124, 124, 128, 128, 129, 132, 133, 144, 150, 153, 153, 165, 172, 187, 228, 251, 290, 301, 303, 309, 322, 340, 347, 580, 589], "ζ = 1/2*": [17, 20, 23, 27, 28, 29, 40, 40, 48, 50, 50, 51, 54, 55, 59, 60, 62, 65, 65, 66, 70, 70, 71, 76, 81, 83, 86, 89, 99, 99, 105, 107, 109, 111, 114, 120, 125, 128, 128, 130, 131, 133, 144, 149, 151, 153, 165, 170, 190, 228, 251, 290, 302, 304, 309, 322, 339, 346, 580, 589], "ζ = 1": [19, 21, 27, 27, 30, 37, 38, 46, 47, 48, 49, 50, 52, 57, 58, 58, 62, 62, 63, 65, 67, 69, 70, 77, 82, 84, 87, 88, 98, 102, 104, 106, 111, 112, 115, 119, 128, 129, 130, 131, 131, 132, 142, 144, 149, 152, 166, 168, 194, 228, 251, 290, 302, 304, 310, 323, 338, 346, 580, 589]}, "(0, 0, ζ)": {"ζ = 0": [0, 0, 0, 22, 29, 39, 41, 44, 45, 48, 51, 52, 54, 56, 57, 58, 60, 65, 67, 68, 71, 72, 72, 73, 80, 84, 89, 92, 97, 101, 104, 105, 108, 111, 113, 124, 125, 127, 128, 129, 132, 134, 143, 144, 150, 153, 165, 168, 196, 228, 251, 290, 301, 306, 309, 322, 338, 347, 580, 589], "ζ = 1/2*": [9, 16, 23, 24, 34, 37, 38, 46, 46, 47, 49, 51, 51, 53, 55, 58, 60, 65, 66, 67, 70, 71, 72, 77, 81, 83, 87, 90, 98, 101, 105, 107, 108, 111, 114, 121, 128, 128, 128, 129, 133, 133, 142, 144, 150, 153, 165, 168, 194, 228, 251, 290, 302, 305, 309, 323, 338, 346, 580, 589], "ζ = 1": [19, 21, 27, 27, 30, 37, 38, 46, 47, 48, 49, 50, 52, 57, 58, 58, 62, 62, 63, 65, 67, 69, 70, 77, 82, 84, 87, 88, 98, 102, 104, 106, 111, 112, 115, 119, 128, 129, 130, 131, 131, 132, 142, 144, 149, 152, 166, 168, 194, 228, 251, 290, 302, 304, 310, 323, 338, 346, 580, 589]}}, "density_of_states": {"bin_width_cm-1": 40, "percent_of_modes": [9, 31, 19, 17, 6, 2, 2, 7, 4, 0, 0, 0, 0, 0, 3]}, "mean_frequency_cm-1": 136, "mean_frequency_by_element_cm-1": {"Cs": 57, "Nb": 217, "S": 281, "Br": 99}, "debye_temperature_of_the_mean_frequency_K": 262, "widest_gap_cm-1": 231, "branch_groups": [{"branches": 48, "range_cm-1": [0, 172], "kinetic_energy_percent": {"Br": 55, "Cs": 31}}, {"branches": 1, "range_cm-1": [185, 196], "kinetic_energy_percent": {"Br": 54, "S": 24, "Nb": 22}}, {"branches": 1, "range_cm-1": [228, 228], "kinetic_energy_percent": {"S": 99}}, {"branches": 1, "range_cm-1": [246, 251], "kinetic_energy_percent": {"S": 50, "Nb": 39, "Br": 11}}, {"branches": 1, "range_cm-1": [290, 293], "kinetic_energy_percent": {"S": 100}}, {"branches": 3, "range_cm-1": [301, 311], "kinetic_energy_percent": {"Nb": 51, "S": 48}}, {"branches": 1, "range_cm-1": [318, 323], "kinetic_energy_percent": {"Nb": 52, "S": 47}}, {"branches": 2, "range_cm-1": [335, 349], "kinetic_energy_percent": {"S": 63, "Nb": 36}}, {"branches": 2, "range_cm-1": [580, 589], "kinetic_energy_percent": {"S": 99}}], "zero_point_energy_meV_per_atom": 25.4, "vibrational_free_energy_meV_per_atom": {"50 K": 24, "100 K": 16, "200 K": -13, "298 K": -53, "600 K": -219, "1000 K": -498}, "vibrational_entropy_J_per_K_mol_atoms": {"50 K": 9.2, "100 K": 20.1, "200 K": 34.4, "298 K": 43.6, "600 K": 60.5, "1000 K": 73.1}, "isochoric_heat_capacity_J_per_K_mol_atoms": {"50 K": 12.5, "100 K": 18.5, "200 K": 22.4, "298 K": 23.6, "600 K": 24.6, "1000 K": 24.8}, "isochoric_specific_heat_at_298_K_J_per_g_K": 0.278, "mean_on_site_force_constant_N_per_m": {"Cs": 29, "Nb": 322, "S": 198, "Br": 53}, "rms_displacement_along_one_axis_at_298_K_Å": {"Cs": 0.169, "Nb": 0.126, "S": 0.148, "Br": 0.157}, "rms_displacement_along_one_axis_at_0_K_Å": {"Cs": 0.051, "Nb": 0.039, "S": 0.056, "Br": 0.053}, "rms_displacement_by_axis_at_298_K_Å": {"Cs": {"a": 0.181, "b": 0.158, "c": 0.167}, "Nb": {"a": 0.121, "b": 0.135, "c": 0.121}, "S": {"a": 0.136, "b": 0.161, "c": 0.147}, "Br": {"a": 0.165, "b": 0.146, "c": 0.158}}}, "structure": {"cell": {"a": 7.421, "b": 10.999, "c": 16.465}, "sites": [["Cs", "2a", 0, 0, 0], ["Cs", "8l", 0, 0.2754, 0.3409], ["Nb", "4j", 0.5, 0, 0.4122], ["S", "8n", 0.2389, 0.4085, 0], ["Br", "2b", 0, 0.5, 0.5], ["Br", "8l", 0, 0.2525, 0.1282], ["Br", "8m", 0.2547, 0, 0.2914]], "relaxed_in": "r²SCAN+rVV10", "starting_structure": "a calculated one from the Materials Project"}, "ground_state": {"method": "r²SCAN+rVV10", "program": "dft", "energy_above_hull_meV_per_atom": 0, "magnetic_order": "none"}, "notes_on_the_results": {"notes": ["The optical frequencies at Γ are without the shift of the longitudinal modes, which takes none above the highest.", "The zone's boundary is listed only where a wave doubles the cell. The softest mode there has 45% of its kinetic energy on Br, 30% on Cs, 15% on Nb and 11% on S, and moves the atoms mostly along a."]}, "run_times": {"this_property": ["r²SCAN+rVV10 single point, 88 runs: from 21 s (20 atoms, 64 k-points) to 64 s (40 atoms, 32 k-points) on 16 vCPUs, summing to 61 min.", "r²SCAN DFPT permittivity and Born charges with their ground state (20 atoms, 24 k-points, further k-points of its own for the field's response): 22 s on 16 vCPUs (AMD EPYC).", "phonopy, phonon spectrum and thermal properties from given force constants (20 atoms): 6 s on 4 vCPUs (Intel Xeon).", "phonopy, phonon density of states from given force constants (20 atoms): 2 s on 4 vCPUs (Intel Xeon).", "phonopy, phonon dispersion from given force constants (20 atoms): 1 s on 4 vCPUs (Intel Xeon).", "Together these used 16 vCPU-hours."]}}